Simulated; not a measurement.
{"formula": "Mg6RhAg3", "space_group": "P2_1/m", "property": "plasma frequency and Fermi velocity", "method": {"name": "r²SCAN", "program": "The DFT code and BoltzTraP2 26.3.1", "known_error": "In our tests on 28 metals, its plasma frequencies missed the measured ones by 13% in the median and were mostly too high, most of all in the magnets Fe and FeSn, at 1.7 and 2.6 times the measured."}, "notes": ["The sums over the Fermi surface are at 300 K, without spin–orbit coupling. The plasma frequency is Drude's, unscreened. All electrons are taken to have one mean free path λ, which isn't calculated. Correlations that make electrons heavier are left out."], "caution": "Some of these results are doubtful; see the notes after them.", "structure": {"cell": {"a": 8.066, "b": 4.641, "c": 9.936, "beta": 105.99}, "sites": [["Mg", "2e", 0.0386, 0.25, 0.4036], ["Mg", "2e", 0.2749, 0.25, 0.9969], ["Mg", "2e", 0.3554, 0.25, 0.2973], ["Mg", "2e", 0.4334, 0.25, 0.6103], ["Mg", "2e", 0.6421, 0.25, 0.1773], ["Mg", "2e", 0.8525, 0.25, 0.8149], ["Rh", "2e", 0.5537, 0.25, 0.8884], ["Ag", "2e", 0.1463, 0.25, 0.7076], ["Ag", "2e", 0.7433, 0.25, 0.5114], ["Ag", "2e", 0.9513, 0.25, 0.103]], "relaxed_in": "r²SCAN", "starting_structure": "a calculated one from the Alexandria database"}, "values": {"plasma_frequency_eV": 5.41, "rms_fermi_velocity_1e5_m_per_s": 7.69, "resistivity_times_mean_free_path_1e-16_ohm_m2": 13.7, "lowest_plasma_frequency_eV": 4.91, "highest_plasma_frequency_eV": 6.03, "resistivity_times_mean_free_path_along_best_axis_1e-16_ohm_m2": 11.5, "resistivity_times_mean_free_path_along_worst_axis_1e-16_ohm_m2": 15.8}, "ground_state": {"method": "r²SCAN", "program": "dft", "energy_above_hull_meV_per_atom": 26, "magnetic_order": "none"}, "notes_on_the_results": {"notes": ["The plasma frequency is 6.03 eV along b, 5.23 at 2° from the normal to the bc plane and 4.91 at 2° from c, with a root mean square of 5.41. On their own k-mesh, these sums have 0.34 states per eV and atom at the Fermi level.", "The resistivity times λ is 11.5 × 10⁻¹⁶ Ω m² along b, 14.6 at 8° from the normal to the bc plane and 15.8 at 8° from c, with a harmonic mean of 13.7.", "A check of the slopes at some points suggests that the interpolation makes the plasma frequency about 4% too low."]}, "run_times": {"this_property": ["r²SCAN single point with band energies, 25 runs (20 atoms, 120 k-points): from 11 s (bands at 63 k-points) to 3.6 min (bands at 833 k-points) on 16 vCPUs, summing to 27 min.", "BoltzTraP2, band interpolation and Boltzmann transport, 4 runs (20 atoms): from 6 s (9 bands, 63 irreducible k-points) to 15 s (10 bands, 1,199 irreducible k-points) on 4 vCPUs (AMD EPYC), summing to 40 s.", "BoltzTraP2, band interpolation and Boltzmann transport, 2 runs (20 atoms, 10 bands): 36 s (3,219 irreducible k-points) and 3.6 min (9,160 irreducible k-points) on 32 vCPUs (Intel Xeon).", "Together these used 9.5 vCPU-hours."]}}